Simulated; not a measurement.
{"formula": "LiBiSe2", "space_group": "R-3m", "property": "refractive index and optical absorption", "method": {"name": "r²SCAN with spin–orbit coupling, by independent particles, with the shift that would give HSE06's gap without the coupling, and without excitons, local fields or phonons", "program": "dft", "known_error": "In our tests it missed 15 measured gaps of compounds of Tl, Pb or Bi by 0.4 eV on average, mostly too low, and eight refractive indices were 4% too high."}, "notes": ["Each transition is smeared by 0.1 eV, which limits how well an onset is placed.", "The remaining notes are on the crystal's structure and ground state.", "Without spin–orbit coupling, the gap in r²SCAN of a compound of Pb, Bi or Po can be far wider than the real one, as it is in PbTe and Bi₂Te₃.", "With spin–orbit coupling a gap in r²SCAN is usually too narrow, so it needn't be nearer the real one than the gap without."], "caution": "Some of these results are doubtful; see the notes after them.", "values": {"refractive_index_at_long_wavelengths": 3.65, "electronic_permittivity": 13.3, "refractive_index_at_589_nm": 4.34, "refractive_index_at_589_nm_by_polarisation": {"across c": 4.38, "along c": 4.3}, "birefringence_at_long_wavelengths": 0.211, "birefringence_at_589_nm": 0.085, "abbe_number": null, "onset_of_direct_absorption_at_1_per_μm_eV": 0.99, "onset_above_band_gap_eV": 0.13, "onset_of_direct_absorption_at_10_per_μm_eV": 1.72, "direct_absorption_at_589_nm_per_μm": 19, "efficiency_of_an_ideal_solar_cell_0.5_μm_thick_by_direct_absorption_percent": 25.4}, "structure": {"cell": {"a": 4.119, "c": 19.864}, "sites": [["Li", "3a", 0, 0, 0], ["Bi", "3b", 0, 0, 0.5], ["Se", "6c", 0, 0, 0.2542]], "relaxed_in": "r²SCAN", "starting_structure": "a calculated one from the Alexandria database"}, "ground_state": {"method": "r²SCAN", "program": "dft", "energy_above_hull_meV_per_atom": 0, "magnetic_order": "none"}, "notes_on_the_results": {"notes": ["Every transition is moved up by 0.18 eV, which without the coupling would make the least direct gap 1.58 eV, as in HSE06. The coupling narrows r²SCAN's least direct gap by 0.71 eV, to 0.68 eV, which the shift makes 0.86 eV. It narrows r²SCAN's band gap by 0.71 eV, and the same change turns the 1.57 eV in HSE06 into 0.86 eV.", "Some polarisation reaches 1 per μm at 0.97 eV, and at 1.05 eV all of them do, a spread of 0.08 eV. By axis, it is first reached at 0.97 eV across c and 1.05 eV along c.", "Up to 8 eV, the mean ε₂, smoothed by 0.1 eV, has peaks of 22 at 2.9 eV, 17 at 4.1 eV and 4.7 at 6.7 eV.", "Light of 589 nm lies above the direct gap, so the index there is the real part of a complex one, which we haven't tested and which can change fast with the wavelength. The mean index rises by 0.4443 from 656 to 486 nm, for an Abbe number of 7.5, which doesn't count, since the crystal absorbs at or near those wavelengths.", "Sunlight (AM1.5G) offers 52.1 mA/cm² above the band gap of 0.86 eV, of which a film 500 nm thick on a mirror, with no reflection at its front, absorbs 48.0. With only the radiative loss of a perfect absorber with that gap, a film's efficiency would be 25.4%.", "Without the coupling, by the same functional and shift, absorption would reach 1 per μm at 2.01 eV, which is 0.44 eV above its band gap of 1.57 eV; the spread between polarisations would be 0.46 eV; at 589 nm the absorption would be 1.3 per μm and the index 4.12; a film's efficiency would be 20.7%.", "The remaining notes are on the crystal's structure and ground state.", "Learned potentials relaxed some other structures of this formula and put them higher, and DFT didn't calculate them, so one may still be lower."]}, "run_times": {"this_property": ["r²SCAN single point (4 atoms, 108 k-points): 4 s on 4 vCPUs (AMD EPYC).", "HSE06 single point with band energies (4 atoms, 196 k-points, bands at 3 k-points): 15 s on 16 vCPUs (AMD EPYC).", "r²SCAN+SOC single point with band energies (4 atoms, 108 k-points, with a search for the band edges over many further k-points): 6 s on 16 vCPUs (AMD EPYC).", "r²SCAN+SOC single point with independent-particle optics (4 atoms, 500 k-points, 32,000-point k-mesh for the optics, 88 bands): 4.8 min on 16 vCPUs (AMD EPYC).", "r²SCAN single point with independent-particle optics (4 atoms, 500 k-points, 32,000-point k-mesh for the optics, 44 bands): 45 s on 16 vCPUs (Intel Xeon).", "r²SCAN single point with independent-particle optics (4 atoms, 196 k-points, 44 bands, k·p interpolation between the k-points): 12 s on 4 vCPUs (AMD EPYC).", "Together these used 96 vCPU-minutes."]}}